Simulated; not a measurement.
{"material": "amorphous Sc₀.₈Si₀.₂O₁.₆ on monolayer WS₂", "family": "amorphous insulators on monolayer channels", "design": {"channel": "WS2", "host": "Sc", "guest": "Si", "share": 0.2, "nitrogen": 0}, "what": "one periodic stack of amorphous Sc₀.₈Si₀.₂O₁.₆ and monolayer WS₂, with two interfaces", "formula": "Sc36W12H8O76S24Si9", "method": "A stack is periodic, with one perfect trigonal prismatic sheet of 12 formula units between the two faces of a film of the insulator. The film was melted and quenched alone by the learned potential PET-MAD, with every mass set to 25 u, and four hydrogens on each face, which extra anions balance (two H₂O in an oxide). Restraints kept it within 21 Å, the anions apart, and each hydrogen on an anion near its face. That potential, with D3's dispersion, laid the sheet on the film and set the stack's height. Then r²SCAN+rVV10 relaxed its atoms for up to about eight steps at Γ, and r²SCAN at one other k-point lined up the sheet and the film's middle by the potentials at their atoms. The insulator's edges are medians over 6 cells of the glass alone, which PET-MAD quenched and r²SCAN relaxed. They are from PBE0 with 1/ε∞ of exact exchange, in one snapshot of PET-MAD's zero-point and 300 K vibrations. The sheet is cut from the 2H crystal, as r²SCAN+rVV10 relaxes that. Its edges are the free sheet's in HSE06, each moved as spin–orbit coupling moves r²SCAN's. The code is our DFT code, but for the crystal, the spin–orbit shifts and the glass's ε∞, which are VASP's.", "check_against_measurements": {"summary": "This method failed its check, against 20 barriers for holes by photoemission on MoS₂ and WS₂ of one or more layers. A change of insulator was 1.31 eV off (root mean square), where 0.5 was allowed and predicting no change gives 1.28. The values were 1.0 eV off, and the worst, one each of TiO₂ and ZnO, 2.5 eV. Three changes of channel on silica were 0.95 eV off, against 0.57. Six conduction edges by internal photoemission were from 0.4 eV too low to 1.4 eV too high. These figures are from before hydrogen was tethered to the anions in the melt. The channel's gap, which the barrier for electrons subtracts, is unchecked, as are the density, the permittivity and the bonds.", "properties": {}}, "caveats": ["The barriers rest on the dipoles of the film's faces, which the potential and the assumed amount of hydrogen set, and the standard errors leave that out. The potential feels no long-range field, and nothing keeps a film unpolarised. So a stack's barriers are for the film's middle, between faces whose own can differ by 2 eV. An insulator that is grown on a sheet may meet it quite differently, and its screening of the sheet's gap isn't included.", "A stack has a gap if r²SCAN gives it over 0.3 eV at its one k-point. The others are averaged in, and the mean is unsound if they are the majority.", "By our own rule, a cell is partly crystallised if its cations' strongest Bragg peak is over half a perfect crystal's. Glassy ones have 0.15 to 0.4 of it, and some lie between.", "The hybrid's gaps of these glasses can miss those of real films by about 2 eV either way. Silica's is 9.9 eV against a measured 8.9 (Afanas'ev and Stesmans, 2000).", "The quick quench leaves defects in some films, such as molecules of water, or silicon with under four anions."], "this_stack": {"electron_barrier_ev": 2.439, "hole_barrier_ev": 1.957, "r2scan_gap_at_one_k_point_ev": 2.496}, "mean_of_all_stacks": {"electron_barrier_ev": 2.26, "hole_barrier_ev": 2.135, "percent_with_a_gap": 100.0}, "partly_crystallised": false, "strongest_bragg_peak_of_the_cations": 0.225, "closest_pair_across_without_hydrogen": {"atoms": "S–O", "angstrom": 3.1}, "hydrogens_on_no_anion": 0, "oxygens_with_two_or_more_hydrogens": 1, "silicons_with_under_four_anions": 0, "quench_ps": 15.3, "structure_from_learned_potential": {"lattice_angstrom": [[10.97, 0.0, 0.0], [-5.485, 9.5, 0.0], [0.0, 0.0, 24.974]], "sites_fractional": [["W", 0.1802, 0.6766, 0.0616], ["S", 0.848, 0.3443, 0.9988], ["S", 0.8473, 0.3439, 0.124], ["W", 0.3465, 0.0093, 0.0611], ["S", 0.0141, 0.677, 0.9987], ["S", 0.0138, 0.6775, 0.124], ["W", 0.18, 0.1763, 0.0611], ["S", 0.8471, 0.8435, 0.999], ["S", 0.8485, 0.8449, 0.1243], ["W", 0.3467, 0.5113, 0.0617], ["S", 0.0142, 0.1775, 0.9988], ["S", 0.0147, 0.1775, 0.1239], ["W", 0.5142, 0.8447, 0.0621], ["S", 0.1812, 0.5106, 0.999], ["S", 0.1806, 0.5107, 0.1242], ["W", 0.5147, 0.3442, 0.061], ["S", 0.1807, 0.0103, 0.9986], ["S", 0.181, 0.0109, 0.1236], ["W", 0.682, 0.6773, 0.0623], ["S", 0.3475, 0.3446, 0.999], ["S", 0.3469, 0.3442, 0.1226], ["W", 0.8474, 0.0105, 0.0615], ["S", 0.5163, 0.6786, 0.001], ["S", 0.5136, 0.677, 0.1244], ["W", 0.682, 0.177, 0.0611], ["S", 0.3475, 0.843, 0.999], ["S", 0.3465, 0.8442, 0.1241], ["W", 0.8474, 0.5105, 0.0615], ["S", 0.5138, 0.1766, 0.9987], ["S", 0.5147, 0.1763, 0.1226], ["W", 0.014, 0.8436, 0.0613], ["S", 0.6807, 0.511, 0.9991], ["S", 0.68, 0.5092, 0.1242], ["W", 0.0142, 0.3442, 0.0615], ["S", 0.6804, 0.0097, 0.999], ["S", 0.6813, 0.0112, 0.1242], ["O", 0.0031, 0.7732, 0.6869], ["O", 0.0637, 0.2218, 0.7838], ["O", 0.9119, 0.119, 0.4613], ["Sc", 0.6279, 0.4653, 0.6034], ["O", 0.7429, 0.946, 0.8088], ["Sc", 0.9506, 0.017, 0.7874], ["O", 0.2548, 0.1847, 0.7177], ["Sc", 0.6677, 0.3979, 0.3652], ["O", 0.2483, 0.4796, 0.3228], ["O", 0.5683, 0.6335, 0.8142], ["O", 0.07, 0.6602, 0.525], ["Sc", 0.9468, 0.7875, 0.5488], ["O", 0.8193, 0.588, 0.3406], ["O", 0.467, 0.2712, 0.6192], ["O", 0.01, 0.8701, 0.3468], ["Sc", 0.0994, 0.1141, 0.5491], ["Sc", 0.5162, 0.662, 0.6697], ["Sc", 0.3507, 0.0723, 0.595], ["Sc", 0.6778, 0.6591, 0.4657], ["Sc", 0.2802, 0.3339, 0.7729], ["O", 0.5816, 0.8803, 0.7048], ["O", 0.5195, 0.0301, 0.6106], ["Sc", 0.6876, 0.2244, 0.6237], ["Sc", 0.5487, 0.0518, 0.4584], ["O", 0.5804, 0.4962, 0.5275], ["Sc", 0.1854, 0.8452, 0.3544], ["Sc", 0.6122, 0.3426, 0.4935], ["O", 0.3199, 0.0107, 0.3065], ["O", 0.1432, 0.178, 0.2663], ["O", 0.0879, 0.7118, 0.8121], ["O", 0.4451, 0.5101, 0.6118], ["Sc", 0.786, 0.9814, 0.6451], ["O", 0.9069, 0.876, 0.6206], ["O", 0.939, 0.3423, 0.3138], ["O", 0.6053, 0.8119, 0.6099], ["O", 0.2616, 0.7053, 0.3898], ["O", 0.3655, 0.2274, 0.8115], ["O", 0.2136, 0.3097, 0.5275], ["O", 0.8429, 0.8781, 0.5011], ["O", 0.5388, 0.709, 0.4969], ["O", 0.2923, 0.9923, 0.6703], ["O", 0.9281, 0.0283, 0.7079], ["O", 0.81, 0.257, 0.7638], ["O", 0.2859, 0.6122, 0.5299], ["Sc", 0.3806, 0.6909, 0.4467], ["O", 0.825, 0.1766, 0.6561], ["Sc", 0.561, 0.9466, 0.7749], ["O", 0.1894, 0.1335, 0.6173], ["O", 0.6648, 0.3987, 0.7852], ["O", 0.3307, 0.4771, 0.4453], ["O", 0.4481, 0.4705, 0.7195], ["Sc", 0.2584, 0.9917, 0.4708], ["O", 0.3856, 0.5698, 0.8944], ["O", 0.0419, 0.3375, 0.399], ["O", 0.382, 0.0168, 0.4044], ["O", 0.6737, 0.229, 0.3326], ["O", 0.1559, 0.6877, 0.3048], ["O", 0.4949, 0.6831, 0.3739], ["O", 0.5428, 0.1278, 0.7585], ["Si", 0.166, 0.5158, 0.6692], ["Sc", 0.3317, 0.0656, 0.7525], ["O", 0.7048, 0.3519, 0.5631], ["Sc", 0.5088, 0.0404, 0.3371], ["Sc", 0.3155, 0.1864, 0.3065], ["O", 0.8416, 0.6268, 0.602], ["Si", 0.185, 0.6508, 0.5647], ["Si", 0.8217, 0.0183, 0.5116], ["O", 0.2298, 0.2487, 0.371], ["O", 0.0035, 0.8954, 0.8553], ["Sc", 0.6589, 0.566, 0.7625], ["O", 0.2842, 0.5204, 0.7986], ["Sc", 0.0935, 0.9899, 0.6802], ["Sc", 0.0823, 0.2645, 0.3261], ["Si", 0.8642, 0.7265, 0.6539], ["Sc", 0.963, 0.2649, 0.7213], ["O", 0.2954, 0.8004, 0.5923], ["Sc", 0.3274, 0.3218, 0.6551], ["Sc", 0.1559, 0.2857, 0.4474], ["O", 0.6368, 0.0067, 0.3948], ["O", 0.3963, 0.2242, 0.2257], ["Sc", 0.2195, 0.6691, 0.7747], ["Si", 0.0008, 0.6532, 0.4642], ["O", 0.4305, 0.7768, 0.8221], ["Sc", 0.8193, 0.205, 0.3879], ["O", 0.1361, 0.0849, 0.4597], ["Sc", 0.3461, 0.6916, 0.3173], ["O", 0.1622, 0.3657, 0.6711], ["Si", 0.8432, 0.7448, 0.3397], ["O", 0.8564, 0.6463, 0.4854], ["O", 0.6898, 0.3364, 0.6861], ["O", 0.4901, 0.3616, 0.3275], ["O", 0.3414, 0.8714, 0.7481], ["Sc", 0.3927, 0.4993, 0.5318], ["Sc", 0.6692, 0.8662, 0.3437], ["O", 0.902, 0.0811, 0.5678], ["O", 0.6915, 0.2671, 0.4372], ["Sc", 0.3941, 0.8758, 0.6687], ["Si", 0.4252, 0.6276, 0.833], ["Sc", 0.4142, 0.4643, 0.3735], ["Si", 0.6843, 0.2876, 0.7488], ["O", 0.6686, 0.0051, 0.5135], ["O", 0.7069, 0.6523, 0.6809], ["O", 0.1507, 0.948, 0.5454], ["O", 0.1068, 0.9496, 0.7677], ["O", 0.0997, 0.8086, 0.4378], ["O", 0.3218, 0.6546, 0.6798], ["O", 0.0735, 0.5046, 0.7213], ["Si", 0.0113, 0.8001, 0.8018], ["Sc", 0.4953, 0.8436, 0.5527], ["O", 0.1052, 0.5358, 0.6119], ["Sc", 0.9583, 0.9778, 0.4126], ["O", 0.4435, 0.1431, 0.5074], ["O", 0.5878, 0.4698, 0.4241], ["O", 0.7824, 0.784, 0.3976], ["O", 0.9725, 0.5301, 0.4247], ["O", 0.7564, 0.7816, 0.2973], ["O", 0.3955, 0.8667, 0.4858], ["O", 0.5186, 0.8797, 0.3004], ["O", 0.8965, 0.0716, 0.3552], ["Sc", 0.0761, 0.5236, 0.3604], ["O", 0.851, 0.7268, 0.782], ["H", 0.3734, 0.2765, 0.2], ["H", 0.0832, 0.0936, 0.2465], ["H", 0.4528, 0.1939, 0.2062], ["H", 0.8715, 0.331, 0.2868], ["H", 0.9393, 0.842, 0.8837], ["H", 0.4636, 0.2789, 0.8222], ["H", 0.4631, 0.6054, 0.9191], ["H", 0.7019, 0.8459, 0.8172]]}, "structure_after_r2scan": {"lattice_angstrom": [[10.97, 0.0, 0.0], [-5.485, 9.5, 0.0], [0.0, 0.0, 24.974]], "sites_fractional": [["W", 0.2405, 0.7285, 0.0635], ["S", 0.908, 0.3956, 0.0004], ["S", 0.9073, 0.3951, 0.1263], ["W", 0.407, 0.0616, 0.0632], ["S", 0.074, 0.7279, 0.0003], ["S", 0.0738, 0.7287, 0.1262], ["W", 0.2401, 0.2277, 0.0631], ["S", 0.9063, 0.8944, 0.0004], ["S", 0.908, 0.8956, 0.1262], ["W", 0.4072, 0.5627, 0.0634], ["S", 0.0739, 0.2288, 0.0004], ["S", 0.0738, 0.2281, 0.126], ["W", 0.5741, 0.8956, 0.0636], ["S", 0.2404, 0.5621, 0.0007], ["S", 0.2406, 0.5622, 0.1265], ["W", 0.5745, 0.3953, 0.0634], ["S", 0.2405, 0.0615, 0.0], ["S", 0.2393, 0.0604, 0.1257], ["W", 0.7406, 0.7285, 0.0638], ["S", 0.4076, 0.3955, 0.0008], ["S", 0.4068, 0.3954, 0.1256], ["W", 0.9071, 0.0616, 0.0632], ["S", 0.5746, 0.7294, 0.0011], ["S", 0.5739, 0.7289, 0.1266], ["W", 0.7414, 0.2286, 0.0631], ["S", 0.4072, 0.8948, 0.0005], ["S", 0.4072, 0.8955, 0.1264], ["W", 0.9074, 0.5618, 0.0634], ["S", 0.5741, 0.2286, 0.0004], ["S", 0.5752, 0.2281, 0.1256], ["W", 0.0737, 0.8948, 0.0629], ["S", 0.7407, 0.5622, 0.0007], ["S", 0.7408, 0.5617, 0.1264], ["W", 0.0742, 0.3956, 0.0635], ["S", 0.7404, 0.0615, 0.0004], ["S", 0.7411, 0.0622, 0.1262], ["O", 0.9863, 0.7593, 0.6839], ["O", 0.0488, 0.2088, 0.784], ["O", 0.8899, 0.1049, 0.4596], ["Sc", 0.6081, 0.4537, 0.6023], ["O", 0.7285, 0.9262, 0.8062], ["Sc", 0.9382, 0.0049, 0.787], ["O", 0.2331, 0.1669, 0.7176], ["Sc", 0.6478, 0.3825, 0.3651], ["O", 0.2264, 0.4646, 0.3225], ["O", 0.5601, 0.62, 0.8105], ["O", 0.0516, 0.6461, 0.5253], ["Sc", 0.9281, 0.7748, 0.5477], ["O", 0.8, 0.5728, 0.3405], ["O", 0.4543, 0.2567, 0.622], ["O", 0.9895, 0.8548, 0.347], ["Sc", 0.0804, 0.1005, 0.5489], ["Sc", 0.4984, 0.6476, 0.6703], ["Sc", 0.3336, 0.0582, 0.5948], ["Sc", 0.6579, 0.6432, 0.4653], ["Sc", 0.2643, 0.3173, 0.7737], ["O", 0.5674, 0.8655, 0.7038], ["O", 0.5024, 0.0173, 0.6109], ["Sc", 0.6659, 0.2141, 0.6255], ["Sc", 0.5282, 0.0367, 0.4575], ["O", 0.5591, 0.4802, 0.5265], ["Sc", 0.1655, 0.8305, 0.3539], ["Sc", 0.5935, 0.3274, 0.4933], ["O", 0.3001, 0.9967, 0.3057], ["O", 0.1362, 0.1753, 0.2634], ["O", 0.0809, 0.7026, 0.8124], ["O", 0.4266, 0.4943, 0.6118], ["Sc", 0.7647, 0.9676, 0.6452], ["O", 0.8862, 0.8624, 0.6201], ["O", 0.9164, 0.3252, 0.3138], ["O", 0.5835, 0.7948, 0.6094], ["O", 0.2411, 0.6899, 0.3888], ["O", 0.3497, 0.2086, 0.8108], ["O", 0.1954, 0.2949, 0.5263], ["O", 0.8247, 0.8658, 0.5], ["O", 0.5189, 0.6939, 0.4961], ["O", 0.2732, 0.9765, 0.67], ["O", 0.9116, 0.0182, 0.7074], ["O", 0.7853, 0.2276, 0.7653], ["O", 0.2667, 0.5977, 0.5305], ["Sc", 0.3609, 0.6764, 0.4457], ["O", 0.8026, 0.1618, 0.6562], ["Sc", 0.552, 0.9369, 0.7735], ["O", 0.1741, 0.1201, 0.6165], ["O", 0.6398, 0.3699, 0.7891], ["O", 0.3102, 0.4625, 0.4441], ["O", 0.4301, 0.4509, 0.7195], ["Sc", 0.2388, 0.9766, 0.4706], ["O", 0.4047, 0.5788, 0.8964], ["O", 0.0235, 0.3217, 0.3975], ["O", 0.3618, 0.0019, 0.4037], ["O", 0.6515, 0.2141, 0.3304], ["O", 0.1356, 0.6727, 0.3043], ["O", 0.4733, 0.6682, 0.3726], ["O", 0.5228, 0.1096, 0.7519], ["Si", 0.1474, 0.5009, 0.6702], ["Sc", 0.3112, 0.0463, 0.7514], ["O", 0.6845, 0.3375, 0.5631], ["Sc", 0.4885, 0.0248, 0.3361], ["Sc", 0.2968, 0.1727, 0.3058], ["O", 0.8204, 0.6138, 0.5999], ["Si", 0.1663, 0.6372, 0.5654], ["Si", 0.8024, 0.0054, 0.5107], ["O", 0.2086, 0.2329, 0.3692], ["O", 0.9716, 0.869, 0.8518], ["Sc", 0.6405, 0.5374, 0.7596], ["O", 0.2746, 0.505, 0.8021], ["Sc", 0.0748, 0.976, 0.6787], ["Sc", 0.0613, 0.2489, 0.3242], ["Si", 0.8449, 0.7121, 0.6525], ["Sc", 0.944, 0.2467, 0.721], ["O", 0.2784, 0.7874, 0.5922], ["Sc", 0.31, 0.3065, 0.6556], ["Sc", 0.1365, 0.27, 0.4463], ["O", 0.6165, 0.9919, 0.3936], ["O", 0.4057, 0.2232, 0.2263], ["Sc", 0.2109, 0.6558, 0.7752], ["Si", 0.982, 0.6376, 0.4644], ["O", 0.4215, 0.7634, 0.8196], ["Sc", 0.8012, 0.1892, 0.388], ["O", 0.1156, 0.0691, 0.459], ["Sc", 0.3243, 0.6757, 0.3158], ["O", 0.1435, 0.3507, 0.6704], ["Si", 0.823, 0.7294, 0.3393], ["O", 0.8376, 0.6319, 0.4849], ["O", 0.6848, 0.3348, 0.689], ["O", 0.4706, 0.3484, 0.3271], ["O", 0.3264, 0.8565, 0.7479], ["Sc", 0.3721, 0.4844, 0.5316], ["Sc", 0.6485, 0.8509, 0.3424], ["O", 0.883, 0.0681, 0.5668], ["O", 0.6707, 0.2519, 0.4358], ["Sc", 0.3778, 0.8629, 0.6685], ["Si", 0.4211, 0.6177, 0.8322], ["Sc", 0.3936, 0.4506, 0.3725], ["Si", 0.6668, 0.269, 0.7494], ["O", 0.6484, 0.9899, 0.5126], ["O", 0.6877, 0.6368, 0.6797], ["O", 0.132, 0.9343, 0.5452], ["O", 0.0843, 0.9302, 0.7662], ["O", 0.0805, 0.7926, 0.4376], ["O", 0.3036, 0.6394, 0.6817], ["O", 0.0569, 0.4872, 0.7235], ["Si", 0.9923, 0.778, 0.7994], ["Sc", 0.4764, 0.8285, 0.5521], ["O", 0.0869, 0.5246, 0.6134], ["Sc", 0.9374, 0.962, 0.4122], ["O", 0.4242, 0.1277, 0.5072], ["O", 0.5688, 0.4556, 0.4233], ["O", 0.761, 0.7679, 0.3968], ["O", 0.9537, 0.5135, 0.4252], ["O", 0.736, 0.7647, 0.2965], ["O", 0.3755, 0.8512, 0.4849], ["O", 0.4975, 0.8642, 0.2995], ["O", 0.8763, 0.056, 0.3543], ["Sc", 0.0561, 0.508, 0.3601], ["O", 0.8347, 0.6884, 0.7784], ["H", 0.4192, 0.31, 0.2107], ["H", 0.0902, 0.1138, 0.2335], ["H", 0.4988, 0.2348, 0.2291], ["H", 0.8415, 0.3093, 0.2894], ["H", 0.8965, 0.8109, 0.8761], ["H", 0.4506, 0.2605, 0.8183], ["H", 0.4832, 0.5723, 0.9098], ["H", 0.6869, 0.8248, 0.8123]]}, "definitions": "The barrier for holes is the channel's valence edge less the insulator's, and that for electrons is the insulator's conduction edge less the channel's. By our own rule, the glass's valence edge passes over one filled level for every 20 anions, which in oxides usually puts it 0.2 to 0.7 eV under the highest, and with nitrogen can put it further. Its conduction edge passes over up to as many empty levels that are spread over fewer than ten atoms.", "run_times": ["r²SCAN and HSE06 on the channel in our DFT code, 2 runs (3 to 12 atoms): 22 to 28 s each on 16 vCPUs (AMD EPYC, Intel Xeon).", "melt, quench and vibrations of the glass with PET-MAD, 6 runs (104 atoms): 2,207 to 3,698 s each on 4 vCPUs (AMD EPYC).", "r²SCAN relaxation of the glass in our DFT code, 6 runs (104 atoms): 106 to 353 s each on 16 vCPUs (AMD EPYC, Intel Xeon).", "levels of the glass in our DFT code, once with HSE06 and twice with dielectric-dependent PBE0, 6 runs (104 atoms): 241 to 476 s each on 16 vCPUs (AMD EPYC, Intel Xeon).", "melt and quench of the film with PET-MAD, 16 runs (129 atoms): 1,829 to 2,538 s each on 4 vCPUs (AMD EPYC).", "relaxation of the sheet on the film with PET-MAD and D3, 16 runs (165 atoms): 393 to 1,036 s each on 4 vCPUs (AMD EPYC).", "r²SCAN+rVV10 relaxation of the stack in our DFT code, 16 runs (165 atoms): 64 to 180 s each on 16 vCPUs (AMD EPYC, Intel Xeon)."]}